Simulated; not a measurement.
{"fragment": "SiH3SiHSiH3", "formula": "Si3H7", "covered_by": "Cl*, 10 in the cell, or 8.0 a nm²", "face": "tetragonal WSi₂(112)", "about": "Part of a network of reactions for the thermal atomic layer deposition of WSi2 on itself. The slab was cut from the crystal at rev-vdW-DF2's lattice (a = 3.226, c = 7.858 Å), and is 8.4 Å thick, with its lowest 57% of atoms held and Si outermost. In rev-vdW-DF2 it had the lowest surface energy of 19 endings of 9 low-index faces that aren't polar, each in its smallest cell, at chemical potentials midway between those of the film's equilibria with its two neighbouring solids. In rev-vdW-DF2's tests of this slab with Cl, CO and an adatom, a finer k-mesh than the energies' moved an energy of adsorption by up to 0.005 eV (0.3%), a wider cell (where the site was the same) by 0.04 eV (2.4%), and more held layers by 0.09 eV (5.5%), where the percentages are of those energies' mean size. Its outer atoms shift off their symmetric places, in patterns that lie within 0.02 eV a cell of one another. The film is taken to be this form of the crystal, though it may grow in another, or be amorphous.", "method": "Plane-wave PAW DFT in our DFT code. rev-vdW-DF2 made the structures and vibrations, from starts that learned potentials proposed, and r²SCAN+rVV10, optB88-vdW and RPBE are single points on those structures. optB88-vdW is close kin to rev-vdW-DF2, so their agreement shows little. RPBE has no dispersion, so it binds large fragments too weakly, to the slab and to each other. A star marks what is adsorbed. Energies are electronic, with no zero-point energy unless they say so. PET-MAD ran with D3 dispersion. The slab is W24Si60, with its lowest 48 atoms held, in a cell of 1.24 nm² by 27.5 Å, with a dipole correction. Its k-mesh is 2×2 shifted for structures and 3×3 for energies, which are extrapolated from a Gaussian smearing of 0.2 eV. Each energy had a search for lower electronic states. rev-vdW-DF2's also tested for a magnet, and the other methods have spin only where it found one. In a bond or a structure the slab's atoms are marked (s) and the layer's (l), and z is from the slab's highest atom under the layer alone. Atoms count as bonded within 1.22 times the sum of their covalent radii plus 0.1 Å, and hollows of different stacking aren't told apart. Wavenumbers are with the slab held still, so by the reduced mass the stretch of a bond to one of its atoms is too low, by up to about half where that atom is much the lighter. The layer is held still too, so the stretch of a heavy atom's bond to one of its light atoms can be several times too low. The layer's copies are spectators, and whatever the equation names is added to them. Every structure has that same count, which stay whole on the slab but are arranged anew, and its energy is taken against the layer alone, as its own search arranged it, which needn't be the lowest way. What is added can squeeze the spectators into the rest of a small cell, which can cost more than on a wide face at this coverage. Only a metal atom that is added, bare or in a complex, may bond to spectators, and not if one of its ligands is their like. Any other bond to one counts as another species, and so as another step. Whether such a layer would form, or last at a process's temperature, isn't tested here.", "the_layer_alone_in_rev-vdW-DF2": {"copies_by_their_bonds": {"Cl to 1 Si": 9, "Cl to 1 Si and 1 W": 1}, "it_rebuilds_the_face": "It moves atoms of the slab by up to about 1.8 Å."}, "known_errors": ["Against 9 binding energies of H, O and small molecules on Ru, Rh and Ir, derived from measurements, the mean absolute error was 0.33 eV (29% of the mean size) in rev-vdW-DF2, 0.49 (43%) in r²SCAN+rVV10, 0.33 (29%) in optB88-vdW and 0.29 (25%) in RPBE. In rev-vdW-DF2, all of them were too strong. RPBE's error is mostly that of NH₃ and two alkanes, which it binds too weakly or not at all. In rev-vdW-DF2, 7 differences between them of over 0.2 eV (0.61 on average) were 25% off, and 100% had the right sign. So rev-vdW-DF2 missed our pass mark (0.2 eV and 25%, with differences under 50% off and 85% right in sign). Trends between faces are barely tested. No measured case had a halogen, a precursor or a large ligand, or was on Mo or a compound.", "That check is of clean faces. Among spectators only two values were checked, water's binding among O on Ru and CO's barrier to burning among O on Rh (with 0.44 of a layer, against the measured 0.5), and the mean absolute error was 0.18 eV (20% of the mean size) in rev-vdW-DF2, 0.33 (37%) in r²SCAN+rVV10, 0.18 (21%) in optB88-vdW and 0.27 (30%) in RPBE. These are too few for a pass.", "A lower arrangement may exist. A fragment that is no step's reactant has seldom had such a start.", "Of 161 random states and tops on covered faces, a search twice as long from another seed found one lower by over 0.1 eV for 29 (18%), by 1.12 eV at most, and only a higher one for 25. It found one for 1 of the 2 that had none.", "In 14 random cases with no spin in the narrower cells, VASP's r²SCAN+rVV10 gave the saddles' heights over their two ends within 0.008 eV of this program's on average (1.0% of their mean size), and 0.04 eV at worst."], "search": "The learned potential PET-MAD relaxed 124 starts, and then 64 changes to the lowest. Some were set aside, as it bonded to a spectator (17 starts); one of the slab's atoms left its site (8 starts); a spectator rose out of contact with the slab (7 starts). Another learned potential relaxed the lowest again. DFT relaxed 3 of the proposed structures.", "reaction": "3 SiH4(g) → SiH3SiHSiH3* + 2.5 H2(g)", "its_energy_eV": {"covered": {"rev-vdW-DF2": -0.14, "r²SCAN+rVV10": -0.16, "optB88-vdW": -0.1, "RPBE": 1.53, "range": "1.69 eV, 350% of their mean size (0.06 eV without RPBE)", "signs": "differ, but only by RPBE's"}, "clean": {"rev-vdW-DF2": -1.13, "r²SCAN+rVV10": -1.15, "optB88-vdW": -1.16, "RPBE": -0.31}}, "rise_from_the_clean_face_eV": {"rev-vdW-DF2": 0.99, "r²SCAN+rVV10": 0.99, "optB88-vdW": 1.06, "RPBE": 1.84, "range": "0.85 eV, 70% of their mean size (0.07 eV without RPBE)", "signs": "agree"}, "in_rev-vdW-DF2": {"bonded": "Si to 1 Si", "bonded_on_the_clean_face": "Si to 1 Si", "bonds_to_the_slab_Å": {"Si5–Si(s)": [2.41]}, "own_bonds_Å": {"Si1–H2": 1.49, "Si1–H3": 1.5, "Si1–H4": 1.49, "Si1–Si5": 2.36, "Si5–H6": 1.5, "Si5–Si7": 2.36, "Si7–H8": 1.49, "Si7–H9": 1.49, "Si7–H10": 1.49}, "bader_charge_e": 0.19, "bader_charges_e": {"Si1": 2.0, "Si5": 0.61, "Si7": 2.02}, "work_function_eV": {"the_layer_alone": 5.82, "with_it": 5.5}, "wavenumbers_cm-1": "62 86 91 104 121 143 178 202 263 404 420 461 491 495 538 643 719 828 852 902 910 915 926 2123 2130 2148 2160 2164 2172 2208", "to_the_nearest_spectators_Å": ["H2–Cl(l) 2.81", "H8–Cl(l) 3.07", "H8–Cl(l) 3.11"], "structure_Å": "Si1 0.00 0.00 2.97; H2 0.24 1.46 3.10; H3 0.38 -0.67 4.25; H4 -1.44 -0.28 2.71; Si5 1.42 -1.21 1.52; H6 0.83 -2.56 1.76; Si7 3.52 -1.16 2.60; H8 4.65 -1.37 1.65; H9 3.68 0.15 3.30; H10 3.52 -2.25 3.63; Si(s) 1.62 -1.12 -0.88; Cl(l) 1.67 3.04 1.27; Cl(l) 5.64 -3.71 -0.07; Cl(l) 7.67 -0.90 1.06"}, "notes_on_the_results": {"doubts": ["SiH3SiHSiH3*, with the layer, moves an atom of the slab by about 1.75 Å, so it doesn't simply lie on the face as that was cut."]}, "run_times": ["a search for a fragment's layers with the learned potential PET-MAD (102 atoms): 2,910 s on 16 vCPUs (AMD EPYC).", "anneals by molecular dynamics, and relaxations with a learned potential, and not DFT (94 atoms): 142 s on one shared H100.", "relaxations with a learned potential, and not DFT, 2 runs (94 to 104 atoms): 1 to 2 s each on one shared H100.", "rev-vdW-DF2 relaxation of a slab in our DFT code, 8 runs (94 to 104 atoms): 66 to 546 s each on 16 vCPUs (AMD EPYC, Intel Xeon).", "rev-vdW-DF2 single point on a slab in our DFT code, with a search for lower electronic states, 4 runs (94 to 104 atoms): 36 to 281 s each on 16 vCPUs (AMD EPYC, Intel Xeon).", "a search for a fragment's poses with the learned potential PET-MAD (94 atoms): 392 s on 16 vCPUs (AMD EPYC).", "a search for a fragment's poses among spectators with the learned potential PET-MAD (104 atoms): 846 s on 16 vCPUs (AMD EPYC).", "r²SCAN+rVV10 single point on a slab in our DFT code, with a search for lower electronic states, 2 runs (94 to 104 atoms): 123 to 384 s each on 16 vCPUs (AMD EPYC, Intel Xeon).", "optB88-vdW single point on a slab in our DFT code, with a search for lower electronic states, 2 runs (94 to 104 atoms): 36 to 52 s each on 16 vCPUs (AMD EPYC).", "RPBE single point on a slab in our DFT code, with a search for lower electronic states, 2 runs (94 to 104 atoms): 33 to 64 s each on 16 vCPUs (AMD EPYC, Intel Xeon).", "rev-vdW-DF2 force constants of an adsorbate by finite differences in our DFT code, 2 runs (104 atoms): 424 to 877 s each on 16 vCPUs (AMD EPYC, Intel Xeon)."]}